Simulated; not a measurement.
{"formula": "FeCo3", "space_group": "P-1", "property": "Bader charges", "method": {"name": "r²SCAN, with Bader's analysis of the density", "program": "our DFT code", "known_error": "In our tests on over 100 crystals, our DFT code's and VASP's mean charges of an element differed by 0.01 e in the median, and by about 0.3 e at most, in perchlorates, where our DFT code's match a calculation with all the electrons."}, "notes": ["A Bader charge is not an oxidation state: in a salt it's usually smaller, and in an alloy it also counts how the atoms share the space.", "Our own script averages the atoms' charges, and gives any maximum of the density on a bond between two like atoms of a non-metal or metalloid to those atoms.", "Electrons between the atoms, as in an electride, count as an atom's unless the density has a maximum there.", "The remaining notes are on the crystal's structure and ground state.", "r²SCAN puts the magnetic metals Cr, Fe and Co too low in energy beside many of their compounds, so one that has been made can seem unstable, most of all where that element is among its competing phases.", "r²SCAN can give a metal moments that are too large, or that the real one lacks, and can choose the wrong order."], "structure": {"cell": {"a": 4.669, "b": 4.673, "c": 4.674, "alpha": 117.03, "beta": 95.06, "gamma": 95.4}, "sites": [["Fe", "2i", 0.1276, 0.3115, 0.0639], ["Co", "2i", 0.1263, 0.8129, 0.5628], ["Co", "2i", 0.3743, 0.9406, 0.1884], ["Co", "2i", 0.3746, 0.4369, 0.6892]], "relaxed_in": "r²SCAN", "starting_structure": "a calculated one from the Alexandria database"}, "values": {"mean_charges_e": {"Fe": 0.23, "Co": -0.08}, "mean_basin_volumes_Å3": {"Fe": 10.8, "Co": 11.3}}, "ground_state": {"method": "r²SCAN", "program": "our DFT code", "energy_above_hull_meV_per_atom": 22, "magnetic_order": "ferromagnetic"}, "run_times": {"this_property": ["Our DFT code, r²SCAN single point with Bader charges (8 atoms, 1,080 k-points, spin-polarised): 2.6 min on 16 vCPUs (AMD EPYC)."]}}